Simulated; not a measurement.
{"material": "amorphous Hf₅₀Zr₂₇Al₁₃Nb₁₀ oxide", "family": "amorphous high-κ oxides", "design": {"base": "Hf", "second": "Al", "second_percent": 13, "third": "Nb", "third_percent": 10, "fourth": "Zr", "fourth_percent": 27, "nitrogen": 0}, "nominal_atomic_percent": {"Al": 4.36, "Hf": 16.75, "Nb": 3.35, "O": 66.5, "Zr": 9.05}, "method": "One cell of this glass, which learned potentials quenched from the melt and DFT then relaxed. One cell's values scatter about the glass's. Springs kept the hot anions from pairing. So fast a quench leaves more disorder than a real glass has, and the composition may really crystallise or unmix. VASP then calculated the cells in r²SCAN+rVV10 at one k-point, without spin. A cell counts as relaxed if no force is over 0.15 eV/Å. A learned potential proposes how the ions follow a strain or a field, and directions in which it slides are pinned. That can leave one cell's modulus a fifth too high. The moduli are Voigt's averages, an upper bound. Neighbours are counted within 1.32 times the cation's usual distance to its three nearest anions, and their means are over the cations. The mean bond length averages each kind of bond's median. The formation energy is from the elements' crystals and molecules, whose runs had their own cutoff and k-meshes, with no correction. The electrons' responses are plain r²SCAN's. The spectrum is of independent electrons on a finer mesh, with the empty bands raised by HSE06's shift. Tauc's line is fitted where α is 30,000 to 200,000 per cm, and no gap is given where it ends well below the cells' lowest transitions. The index is at 633 nm, from ε∞ in a finite field, with that spectrum's dispersion.", "check_against_measurements": {"summary": "Against measurements on dense films and bulk glasses of oxides and oxynitrides, this method's mean error, and its root-mean-square error in a change, were: density 1% low and 5% (45 cases); Young's modulus 18% low and 21% (29 cases); index 1% high and 3% (34 cases); dielectric constant κ 3% low and 37% (76 cases); Tauc gap 13% low and 23% (31 cases, and 1 with no value). Over amorphous materials of all sorts, they were 1% high and 2% for 50 bond lengths, and 1% high and 13% for 53 coordination numbers. No formation energy or thermal conductivity was compared.", "properties": {"density": {"bar": "met", "least_change_taken_as_resolved": "12%"}, "Young's modulus": {"bar": "missed, with an error in a change of 21% (23% among films), against a bar of 11% and 64% for predicting no change", "least_change_taken_as_resolved": "26%"}, "refractive index": {"bar": "missed, with an error in a change of 4.1% among films, against a bar of 3.5% and 19% for predicting no change", "least_change_taken_as_resolved": "7%"}, "dielectric constant κ": {"bar": "missed, with an error in a change of 37% (45% among films), against a bar of 15% and 90% for predicting no change", "least_change_taken_as_resolved": "57%"}, "Tauc gap": {"bar": "missed, with an error in a change of 23%, against a bar of 9% and 39% for predicting no change", "least_change_taken_as_resolved": "26%"}, "mean bond length": {"bar": "missed, with an error in a change of 2.7% among films, against a bar of 2% and 22% for predicting no change", "least_change_taken_as_resolved": "4%"}, "mean coordination number": {"bar": "missed, with an error in a change of 13% (15% among films), against a bar of 10% and 69% for predicting no change", "least_change_taken_as_resolved": "17%"}}}, "atoms_in_the_cell": {"Al": 5, "Hf": 17, "Nb": 3, "O": 67, "Zr": 9}, "density_g_per_cm3": 7.212, "youngs_modulus_gpa": 127.632, "mean_coordination": 6.118, "mean_bond_length_angstrom": 2.065, "formation_energy_ev_per_atom": -3.55, "bulk_modulus_gpa": 124.59, "shear_modulus_gpa": 48.009, "failures": [], "structure_from_the_learned_potential": {"cubic_cell_side_angstrom": 10.719, "positions_angstrom": {"Al": [[3.491, 8.391, 2.948], [1.871, 1.679, 0.245], [1.377, 10.428, 9.071], [0.931, 10.261, 1.788], [1.855, 5.704, 1.521]], "Hf": [[9.751, 2.556, 4.921], [9.007, 0.227, 7.769], [5.621, 1.901, 7.433], [4.251, 0.474, 2.018], [7.444, 7.765, 2.345], [4.002, 9.065, 7.566], [10.289, 5.834, 10.24], [5.852, 9.663, 4.909], [2.142, 6.267, 5.196], [9.153, 10.147, 4.742], [9.058, 4.162, 2.127], [0.477, 2.969, 8.286], [8.345, 4.951, 7.349], [3.466, 3.684, 6.357], [7.831, 2.606, 9.974], [9.464, 8.978, 10.542], [7.025, 5.748, 0.033]], "Nb": [[0.122, 7.756, 3.179], [1.927, 2.819, 3.215], [5.436, 6.183, 5.016]], "O": [[7.049, 0.565, 7.878], [9.429, 1.97, 8.735], [1.972, 4.238, 7.631], [1.491, 6.368, 3.2], [8.641, 2.439, 1.221], [0.017, 3.459, 3.326], [0.412, 2.137, 6.406], [10.647, 7.604, 9.329], [8.115, 9.213, 8.848], [2.554, 4.118, 1.901], [4.782, 9.872, 0.377], [8.761, 1.067, 5.917], [9.996, 10.517, 1.1], [9.317, 4.206, 5.858], [0.376, 8.324, 1.369], [1.951, 9.51, 7.659], [1.698, 1.227, 8.305], [5.429, 8.177, 6.379], [7.336, 6.194, 8.819], [1.732, 6.76, 7.186], [5.361, 4.787, 3.881], [5.821, 1.871, 9.628], [5.995, 0.929, 5.253], [0.123, 9.634, 3.549], [4.304, 3.536, 8.346], [4.644, 0.058, 8.262], [3.217, 7.78, 9.052], [2.565, 9.831, 2.47], [3.202, 7.263, 1.549], [9.118, 7.067, 7.058], [1.629, 1.4, 4.452], [6.146, 1.185, 2.325], [10.409, 10.063, 9.019], [9.329, 1.0, 3.5], [7.684, 9.298, 6.017], [6.013, 7.229, 0.969], [7.255, 3.4, 8.076], [8.751, 7.087, 0.296], [7.68, 5.635, 2.096], [6.862, 5.965, 6.221], [1.392, 1.445, 1.932], [4.505, 5.64, 10.059], [1.718, 5.746, 10.37], [6.254, 7.536, 3.972], [9.105, 7.366, 3.47], [6.331, 3.86, 0.327], [2.302, 4.228, 4.779], [3.643, 7.305, 4.364], [0.613, 7.615, 5.162], [3.628, 1.832, 0.475], [3.595, 1.726, 6.511], [10.091, 4.763, 8.498], [4.891, 9.507, 3.107], [5.472, 3.336, 5.925], [5.666, 8.457, 8.951], [3.924, 2.131, 3.282], [1.744, 10.614, 0.024], [3.682, 9.934, 5.732], [7.895, 3.236, 3.729], [1.118, 2.985, 10.166], [8.723, 4.491, 10.641], [10.69, 5.38, 1.464], [10.359, 9.877, 6.431], [3.943, 5.734, 6.368], [7.847, 0.642, 10.447], [7.694, 9.288, 0.965], [7.598, 9.713, 3.458]], "Zr": [[4.572, 3.39, 10.31], [4.371, 7.84, 0.001], [6.262, 10.35, 9.649], [5.975, 2.626, 4.003], [7.215, 7.849, 7.505], [0.141, 8.041, 7.298], [2.023, 0.563, 6.263], [2.85, 5.789, 8.725], [8.189, 0.496, 1.858]]}}, "structure_relaxed_by_dft": {"cubic_cell_side_angstrom": 10.714, "positions_angstrom": {"Al": [[3.469, 8.339, 2.947], [1.846, 1.704, 0.332], [1.435, 10.5, 9.086], [0.913, 10.172, 1.816], [1.882, 5.843, 1.563]], "Hf": [[9.897, 2.36, 4.912], [9.212, 0.456, 7.661], [5.699, 1.761, 7.29], [4.196, 0.479, 2.015], [7.376, 7.834, 2.265], [3.982, 9.002, 7.53], [10.223, 5.985, 10.354], [5.789, 9.572, 4.874], [2.194, 6.251, 5.186], [9.106, 9.974, 4.639], [9.015, 4.182, 2.223], [0.515, 3.017, 8.355], [8.457, 4.928, 7.35], [3.583, 3.693, 6.41], [7.843, 2.612, 9.987], [9.371, 9.111, 10.428], [7.07, 5.737, 0.044]], "Nb": [[0.065, 7.631, 3.106], [1.937, 2.874, 3.241], [5.496, 6.133, 4.98]], "O": [[7.248, 0.676, 7.894], [9.466, 2.141, 8.84], [2.076, 4.246, 7.701], [1.646, 6.481, 3.218], [8.497, 2.478, 1.283], [10.674, 3.492, 3.307], [0.116, 1.677, 6.772], [10.566, 7.681, 9.286], [8.132, 9.221, 8.731], [2.394, 4.191, 1.979], [4.759, 10.007, 0.309], [8.674, 0.942, 5.743], [9.956, 10.433, 1.15], [9.574, 3.956, 6.071], [0.476, 8.3, 1.358], [1.944, 9.562, 7.665], [1.898, 1.311, 8.358], [5.399, 8.074, 6.382], [7.44, 6.201, 8.845], [1.867, 6.896, 7.133], [5.373, 4.723, 3.83], [5.909, 1.748, 9.709], [5.955, 0.863, 5.246], [0.176, 9.516, 3.534], [4.405, 3.133, 8.207], [4.792, 0.002, 8.076], [3.167, 7.874, 9.148], [2.584, 9.814, 2.47], [3.246, 7.256, 1.497], [9.115, 7.008, 7.01], [1.205, 1.602, 4.632], [6.077, 1.233, 2.34], [10.445, 10.219, 9.015], [9.353, 0.901, 3.431], [7.592, 9.171, 5.889], [5.947, 7.163, 0.906], [7.293, 3.473, 8.135], [8.697, 7.228, 0.38], [7.667, 5.686, 2.128], [6.928, 5.895, 6.191], [1.395, 1.424, 2.027], [4.272, 5.387, 9.838], [1.571, 5.842, 10.504], [6.251, 7.517, 3.935], [8.987, 7.582, 3.508], [6.309, 3.899, 0.247], [2.286, 4.207, 4.845], [3.719, 7.281, 4.36], [0.497, 7.419, 5.136], [3.599, 1.903, 0.535], [3.529, 1.724, 6.218], [10.198, 4.888, 8.59], [4.896, 9.451, 3.018], [5.554, 3.294, 5.897], [5.66, 8.433, 8.967], [3.774, 2.08, 3.345], [1.731, 10.644, 0.071], [3.646, 9.838, 5.694], [7.934, 3.231, 3.812], [1.089, 3.006, 10.238], [8.785, 4.531, 0.028], [10.581, 5.682, 1.698], [10.29, 9.757, 6.358], [4.01, 5.701, 6.293], [8.059, 0.614, 10.378], [7.491, 9.366, 0.816], [7.504, 9.742, 3.351]], "Zr": [[4.6, 3.294, 10.164], [4.397, 8.049, 0.009], [6.401, 10.366, 9.611], [6.017, 2.621, 3.994], [7.221, 7.816, 7.472], [0.118, 8.007, 7.211], [1.997, 0.566, 6.272], [2.629, 5.907, 8.831], [8.15, 0.519, 1.841]]}}, "run_times": ["melt and quench on the learned potential PET-MAD-S 1.6 (with VASP's single points, to correct its pressure), 6 runs (99 to 102 atoms): 5,184 to 6,758 s each on 4 vCPUs (AMD EPYC, Intel Xeon).", "r²SCAN+rVV10 relaxation in VASP, 6 runs (99 to 102 atoms): 415 to 1,597 s each on 16 vCPUs (AMD EPYC, Intel Xeon).", "r²SCAN response to a field in VASP, 4 runs (101 to 102 atoms): 1,409 to 2,681 s each on 16 vCPUs (AMD EPYC, Intel Xeon).", "r²SCAN+rVV10 force constants in VASP, 4 runs (101 to 102 atoms): 497 to 867 s each on 16 vCPUs (AMD EPYC).", "r²SCAN+rVV10 elastic constants in VASP, 6 runs (99 to 102 atoms): 1,110 to 1,604 s each on 16 vCPUs (AMD EPYC).", "HSE06 levels in VASP, 4 runs (101 to 102 atoms): 192 to 294 s each on 16 vCPUs (AMD EPYC, Intel Xeon).", "r²SCAN optical spectrum in VASP, 4 runs (101 to 102 atoms): 712 to 1,448 s each on 16 vCPUs (AMD EPYC, Intel Xeon)."]}